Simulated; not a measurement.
{"title": "On α-PdCl₂(110), one Pd atom takes 1 PEt₃", "sort": "ligand addition", "process": "A model of a step in thermal atomic layer etching. Materials and reagents are varied systematically, so this pair needn't be a known or workable etch.", "surface": "α-PdCl₂(110). The reacting atom is one of the top Pd atoms, chosen for its low coordination. It starts with 4 Cl as neighbours, of which no Cl is terminal.", "notation": "Each energy is that of its equation's right side less the left, so it's negative where energy is released. What isn't in square brackets is a gas. PEt₃ is triethylphosphine.", "series": [{"series": "On chlorides, heavier halides and chlorinated surfaces, a metal atom takes 1 PEt₃", "what_changes": "the surface", "here": "α-PdCl₂(110)"}, {"series": "On α-PdCl₂(110), one Pd atom takes 1 of a neutral base", "what_changes": "the ligand", "here": "PEt₃"}, {"series": "On α-PdCl₂(110), one Pd atom takes one PEt₃ after another", "what_changes": "their number", "here": 1}], "method": {"slab": "The slab was cut from the crystal, at r²SCAN+rVV10's lattice, as a stoichiometric and nonpolar one whose ending the learned potential PET-MAD chose. Both its sides were relaxed in r²SCAN+rVV10 before its lowest atoms were held. For this record DFT relaxed all but the 20 held atoms of the slab's 72 (Pd₂₄Cl₄₈), in a periodic cell of 13.30 by 13.30 Å at 61° (1.55 nm²) that is 30 Å high.", "dft": "Plane-wave PAW DFT in our DFT code, with a cutoff of 570 eV (around which the plane waves fade out), a 2×2 mesh of k-points shifted from Γ by 0.5 and 0.5 of a step, Gaussian smearing of 0.02 eV and a dipole correction. Each gas is one molecule in a box, at the same cutoff. Structures were converged on r²SCAN+rVV10's own forces, to 0.03 eV/Å unless a doubt says otherwise, by our optimiser, in which a learned potential only chooses the next point. Each energy is then a single point with a search for lower electronic states, magnetic ones included. The values in HSE06-D3(BJ), rev-vdW-DF2 and RPBE are such single points on r²SCAN+rVV10's structures, and not those methods' own minima or saddles. RPBE has no dispersion term, so can put a state that dispersion binds, as it does a large adsorbed molecule, far too high.", "search": "Each changed surface was searched with the potential PET-MAD-S 1.6, learned from r²SCAN without spin, with D3(BJ) added, in 192 to 624 relaxations from random starts, short hot dynamics, ligands placed anew and hops of anions. Only forms in which every ligand is whole and bonded to the reacting atom, and no other metal atom has moved by over 1.6 Å, were counted. Those counts include a deeper search, from new starts and with more moves of anions, for the surface without its Pd atom and 2 Cl. The vacancy was also searched without the limit on moves. Molecules' shapes and spins were searched with the learned potential OrbMol-v2. DFT relaxed the lowest one or few of each, and its own lowest is given. A lower form may exist.", "crystal": "The bulk crystal is PdCl₂ in the space group Pnnm, relaxed in r²SCAN+rVV10, with a 6×2×6 mesh of k-points."}, "known_errors": ["This sort of step hasn't been checked against measurements on surfaces.", "A search with twice the effort and another seed led DFT to a form of one of the changed surfaces over 0.1 eV lower in 11 of 46 repeated cases (by up to 1.33 eV). Those repeats were made without any deeper search. On halides, slabs with 1.5 to 2.1 times the atoms changed 12 cases' energies by 0.076 eV on average (2.1% of their mean size), and by at most 0.22. VASP, on the same structures and where it found the same total moments, changed 26 cases' energies by 0.035 eV on average (1.3% of their mean size), and by at most 0.18. A finer k-mesh changed 24 cases' energies by 0.007 eV on average (0.2% of their mean size), and by at most 0.08.", "With two or more ligands on the atom, one search alone can miss a far lower form. ", "Molecules and crystals passed our check of the changes between like cases, against measured or tabulated enthalpies, which include the vibrations that these energies lack. r²SCAN+rVV10's mean errors, with their shares of the enthalpies' mean size, were 0.17 eV (5%) for 19 sublimations of halides, 0.10 eV (9%) for 13 gaseous dimers and adducts, 0.31 eV (33%) for 9 gas reactions that each exchange two to four F for Cl (half of it from InF₃ alone) and 0.33 eV (35%) for 4 reactions that form gaseous acetylacetonates. In the first two groups its values mostly lie above the enthalpies. On r²SCAN+rVV10's structures the four shares were 4, 8, 50 and 52% in HSE06-D3(BJ); 11, 10, 39 and 46% in rev-vdW-DF2; 43, 42, 41 and 53% in RPBE; 4, 5, 35 and 24% in ωB97M-V.", "Energies are electronic ones, extrapolated to no smearing, with no zero-point, thermal or entropy terms and no spin–orbit coupling. They hold for this slab and coverage, and the slab's size wasn't varied for this case.", "These are differences between minima. No barrier was calculated, nor any decomposition of the ligands, and each gas is the one written molecule, though some would condense or form larger ones."], "values": [{"quantity": "energy to take up the last ligand", "definition": "[the starting surface] + PEt₃ → [the surface with 1 PEt₃ on its Pd atom]", "eV": {"r²SCAN+rVV10": -1.68, "HSE06-D3(BJ)": -1.66, "rev-vdW-DF2": -1.55, "RPBE": -0.73}, "agreement": "The 3 methods with dispersion agree on the sign, and span 0.13 eV, or 8% of r²SCAN+rVV10's value. RPBE, without dispersion, has the same sign as r²SCAN+rVV10."}, {"quantity": "energy for the atom to leave with its ligands", "definition": "[the surface with 1 PEt₃ on its Pd atom] → [the surface without its Pd atom and 2 Cl] + PdCl₂(PEt₃)", "eV": {"r²SCAN+rVV10": 3.49, "HSE06-D3(BJ)": 3.83, "rev-vdW-DF2": 2.95, "RPBE": 0.47}, "agreement": "The 3 methods with dispersion agree on the sign, and span 0.88 eV, or 25% of r²SCAN+rVV10's value. RPBE, without dispersion, has the same sign as r²SCAN+rVV10."}, {"quantity": "energy for the atom to leave as its plain halide", "definition": "[the starting surface] → [the surface without its Pd atom and 2 Cl] + PdCl₂", "eV": {"r²SCAN+rVV10": 5.25, "HSE06-D3(BJ)": 5.58, "rev-vdW-DF2": 4.62, "RPBE": 2.37}, "agreement": "The 3 methods with dispersion agree on the sign, and span 0.96 eV, or 18% of r²SCAN+rVV10's value. RPBE, without dispersion, has the same sign as r²SCAN+rVV10."}, {"quantity": "energy of the whole removal from this site", "definition": "[the starting surface] + PEt₃ → [the surface without its Pd atom and 2 Cl] + PdCl₂(PEt₃)", "eV": {"r²SCAN+rVV10": 1.8, "HSE06-D3(BJ)": 2.17, "rev-vdW-DF2": 1.4, "RPBE": -0.26}, "agreement": "The 3 methods with dispersion agree on the sign, and span 0.77 eV, or 43% of r²SCAN+rVV10's value. RPBE, without dispersion, has the opposite sign to r²SCAN+rVV10."}, {"quantity": "energy of the vacancy's healing", "definition": "[the surface without its Pd atom and 2 Cl] → [the surface without its Pd atom and 2 Cl, with its other metal atoms free to change sites]", "eV": {"r²SCAN+rVV10": -1.26, "HSE06-D3(BJ)": -1.17, "rev-vdW-DF2": -1.23, "RPBE": -1.37}, "agreement": "The 3 methods with dispersion agree on the sign, and span 0.09 eV, or 7% of r²SCAN+rVV10's value. RPBE, without dispersion, has the same sign as r²SCAN+rVV10."}, {"quantity": "energy of the whole removal from the bulk crystal", "definition": "[one Pd atom's share of the bulk crystal] + PEt₃ → PdCl₂(PEt₃)", "eV": {"r²SCAN+rVV10": -0.49, "HSE06-D3(BJ)": -0.38, "rev-vdW-DF2": -0.53, "RPBE": -1.15}, "agreement": "The 3 methods with dispersion agree on the sign, and span 0.15 eV, or 31% of r²SCAN+rVV10's value. RPBE, without dispersion, has the same sign as r²SCAN+rVV10."}], "notes": ["For PdCl₂, a form whose total moment is 2 μB smaller lies only 0.21 eV higher in r²SCAN+rVV10. The other methods didn't calculate it.", "The energies of leaving and removal are to the vacancy at the atom's own site. Adding the energy of healing gives them once its neighbours have moved."], "states": {"about": "All of these are r²SCAN+rVV10's, unless a key names another method. An atom's number is its place in the cell, and a bonded neighbour is any atom within about 1.3 times the sum of the covalent radii. Atoms' moments are Hirshfeld's. A slab's gap and edges are those of the whole thin slab at its k-points, surface states and underside included, so they aren't the material's own. Those points omit Γ, so they can overstate even the slab's gap, and serve only to compare states. Where a molecule has no bound empty level, its LUMO is a state of its box. The dipole is the whole cell's, and is positive where its positive end is on top. Numbers differ from state to state. Positions are those of the reacting atom, its ligands and their bonded neighbours, or of the atoms around a vacancy, with the vacuum along +z.", "each": [{"state": "the starting surface", "formula": "Pd₂₄Cl₄₈", "bonded_neighbours_Å": {"Pd15": "Cl58 2.31, Cl59 2.31, Cl60 2.31, Cl69 2.31"}, "bonds_that_tie_it_to_the_surface_Å": {"Pd15": [2.31, 2.31, 2.31, 2.31]}, "bader_charges_e": {"Pd15": 0.69}, "gap_eV": {"r²SCAN+rVV10": 1.17, "HSE06-D3(BJ)": 2.55}, "band_edges_from_the_vacuum_eV": {"r²SCAN+rVV10": {"highest_filled": -6.67, "lowest_empty": -5.5}, "HSE06-D3(BJ)": {"highest_filled": -7.51, "lowest_empty": -4.96}}, "dipole_e_Å": 0.0, "positions_Å": "Pd15 13.48 4.01 14.07; Cl58 12.97 1.76 14.23; Cl59 11.26 4.66 14.22; Cl60 13.98 6.27 14.00; Cl69 15.70 3.36 14.00"}, {"state": "the surface with 1 PEt₃ on its Pd atom", "formula": "Pd₂₄PC₆H₁₅Cl₄₈", "other_starts_relaxed_by_dft_lie_higher_by_eV": [0.0, 0.04, 0.05], "bonded_neighbours_Å": {"Pd15": "P73 2.23, Cl69 2.34, Cl59 2.34, Cl58 2.44"}, "bonds_that_tie_it_to_the_surface_Å": {"Pd15": [2.34, 2.34, 2.44]}, "ligands'_bonds_to_metal_atoms_Å": ["PEt₃: P73–Pd15 2.23"], "rise_from_its_starting_place_Å": 1.07, "bader_charges_e": {"Pd15": 0.47, "P73": 1.95, "sum over the ligands": 0.63}, "gap_eV": {"r²SCAN+rVV10": 0.93, "HSE06-D3(BJ)": 2.19}, "band_edges_from_the_vacuum_eV": {"r²SCAN+rVV10": {"highest_filled": -5.22, "lowest_empty": -4.29}, "HSE06-D3(BJ)": {"highest_filled": -5.95, "lowest_empty": -3.75}}, "dipole_e_Å": 1.1, "positions_Å": "Pd15 13.52 3.86 15.14; Cl58 12.96 1.73 14.10; Cl59 11.35 4.68 14.81; Cl69 15.74 3.21 14.83; P73 14.14 5.27 16.74; C74 15.53 6.40 16.37; C75 16.21 7.01 17.59; C76 12.84 6.35 17.42; C77 11.73 5.65 18.19; C78 14.74 4.21 18.12; C79 13.98 2.91 18.32; H80 15.12 7.17 15.71; H81 16.24 5.83 15.76; H82 16.97 7.71 17.25; H83 15.52 7.56 18.22; H84 16.71 6.26 18.20; H85 13.35 7.08 18.05; H86 12.43 6.91 16.56; H87 11.26 4.87 17.59; H88 10.96 6.37 18.46; H89 12.10 5.20 19.11; H90 15.79 4.00 17.89; H91 14.73 4.83 19.02; H92 14.08 2.26 17.44; H93 14.38 2.37 19.18; H94 12.92 3.07 18.49"}, {"state": "PEt₃", "formula": "PC₆H₁₅", "other_starts_relaxed_by_dft_lie_higher_by_eV": [0.1], "bader_charges_e": {"P1": 1.51}}, {"state": "the surface without its Pd atom and 2 Cl", "formula": "Pd₂₃Cl₄₆", "other_starts_relaxed_by_dft_lie_higher_by_eV": [0.06, 0.14, 0.23, 0.41], "bonded_neighbours_Å": {"Cl57": "Pd16 2.24", "Cl66": "Pd21 2.24", "Pd16": "Cl57 2.24, Cl60 2.31, Cl59 2.38, Cl41 2.42", "Pd21": "Cl66 2.24, Cl65 2.31, Cl62 2.38, Cl40 2.42"}, "gap_eV": {"r²SCAN+rVV10": 0.56, "HSE06-D3(BJ)": 1.68}, "dipole_e_Å": -0.51, "positions_Å": "Pd16 12.09 7.14 13.87; Pd21 15.55 1.28 13.87; Cl57 14.22 6.67 14.40; Cl66 16.16 3.37 14.40"}, {"state": "PdCl₂(PEt₃)", "formula": "PdPC₆H₁₅Cl₂", "other_starts_relaxed_by_dft_lie_higher_by_eV": [0.11], "bonded_neighbours_Å": {"Pd1": "P4 2.15, Cl2 2.26, Cl3 2.27"}, "bader_charges_e": {"Pd1": 0.32, "Cl2": -0.55, "Cl3": -0.55, "P4": 2.09}, "homo_lumo_gap_eV": {"r²SCAN+rVV10": 2.1, "HSE06-D3(BJ)": 3.29}, "positions_Å": "Pd1 10.10 8.15 10.39; Cl2 11.69 9.73 10.68; Cl3 8.74 6.34 10.24; P4 8.41 9.43 10.02; C5 8.80 11.21 9.89; C6 9.53 11.62 8.61; C7 7.22 9.31 11.39; C8 7.80 9.71 12.74; C9 7.48 8.98 8.52; C10 8.33 8.50 7.35; H11 7.84 11.72 9.98; H12 9.40 11.46 10.76; H13 8.91 11.46 7.73; H14 10.46 11.06 8.50; H15 9.77 12.68 8.66; H16 6.36 9.94 11.12; H17 6.89 8.27 11.40; H18 7.05 9.59 13.52; H19 8.12 10.76 12.75; H20 8.66 9.09 12.99; H21 6.89 9.86 8.26; H22 6.80 8.19 8.83; H23 7.70 8.30 6.49; H24 8.85 7.58 7.61; H25 9.08 9.24 7.05"}, {"state": "PdCl₂", "formula": "PdCl₂", "other_starts_relaxed_by_dft_lie_higher_by_eV": [0.21], "bonded_neighbours_Å": {"Pd1": "Cl2 2.18, Cl3 2.18"}, "bader_charges_e": {"Pd1": 0.68, "Cl3": -0.34}, "moments_muB": {"molecule": 2.0, "Pd1": 1.11, "Cl2": 0.44, "Cl3": 0.44}}, {"state": "the surface without its Pd atom and 2 Cl, with its other metal atoms free to change sites", "formula": "Pd₂₃Cl₄₆", "other_starts_relaxed_by_dft_lie_higher_by_eV": [0.2], "bonded_neighbours_Å": {"Pd7": "Cl54 2.34, Cl42 2.34, Cl66 2.35, Cl57 2.35", "Cl66": "Pd21 2.31, Pd7 2.35", "Cl57": "Pd16 2.31, Pd7 2.35", "Pd21": "Cl66 2.31, Cl40 2.32, Cl62 2.32, Cl65 2.35", "Pd16": "Cl57 2.31, Cl41 2.32, Cl59 2.32, Cl60 2.35"}, "gap_eV": {"r²SCAN+rVV10": 1.15, "HSE06-D3(BJ)": 2.52}, "dipole_e_Å": -0.06}]}, "run_times": ["r²SCAN+rVV10 relaxation in our DFT code, with the learned potential PET-MAD choosing the steps, 12 runs (69 to 94 atoms): 73 to 1,274 s each on 16 vCPUs (AMD EPYC, Intel Xeon).", "r²SCAN+rVV10 single point in our DFT code, with a search for lower electronic states, 12 runs (69 to 94 atoms): 281 to 1,384 s each on 16 vCPUs (AMD EPYC, Intel Xeon, Intel Xeon 6975P-C).", "search for low forms with the learned potential PET-MAD and D3(BJ), 5 runs (69 to 94 atoms): 975 to 2,567 s each on 16 vCPUs (AMD EPYC, Intel Xeon).", "search for low forms with the learned potential PET-MAD and D3(BJ) (72 atoms): 935 s on 32 vCPUs (AMD EPYC).", "rev-vdW-DF2 single point in our DFT code, with a search for lower electronic states, 4 runs (69 to 94 atoms): 170 to 557 s each on 16 vCPUs (AMD EPYC, AMD EPYC 9755).", "RPBE single point in our DFT code, with a search for lower electronic states, 4 runs (69 to 94 atoms): 154 to 390 s each on 16 vCPUs (AMD EPYC, Intel Xeon 6975P-C).", "HSE06-D3(BJ) single point in our DFT code, with a search for lower electronic states, 2 runs (69 to 72 atoms): 30 to 31 s each on one H200.", "HSE06-D3(BJ) single point in our DFT code, with a search for lower electronic states, 2 runs (69 to 94 atoms): 45 to 82 s each on one H100.", "search for a molecule's low forms with the learned potential OrbMol-v2, 3 runs (3 to 25 atoms): 14 to 153 s each on 8 vCPUs (AMD EPYC, Intel Xeon).", "r²SCAN+rVV10 relaxation of a molecule in our DFT code, with the learned potential OrbMol-v2 choosing the steps, 6 runs (3 to 25 atoms): 16 to 112 s each on 16 vCPUs (AMD EPYC, Intel Xeon).", "r²SCAN+rVV10 single point of a molecule in our DFT code, with a search for lower electronic states, 4 runs (3 to 22 atoms): 62 to 174 s each on 8 vCPUs (AMD EPYC).", "rev-vdW-DF2 single point of a molecule in our DFT code, with a search for lower electronic states, 2 runs (3 to 22 atoms): 40 to 48 s each on 8 vCPUs (AMD EPYC).", "RPBE single point of a molecule in our DFT code, with a search for lower electronic states, 2 runs (3 to 22 atoms): 18 to 41 s each on 8 vCPUs (AMD EPYC).", "HSE06-D3(BJ) single point of a molecule in our DFT code, with a search for lower electronic states, 2 runs (3 to 22 atoms): 15 to 18 s each on one H200.", "ωB97M-V single point of a molecule in our DFT code, with a search for lower electronic states, 2 runs (3 to 22 atoms): 21 to 37 s each on one H200.", "r²SCAN+rVV10 single point of a molecule in our DFT code, with a search for lower electronic states, 2 runs (25 atoms): 94 to 111 s each on 16 vCPUs (AMD EPYC 9755, Intel Xeon 6975P-C).", "rev-vdW-DF2 single point of a molecule in our DFT code, with a search for lower electronic states (25 atoms): 53 s on 16 vCPUs (AMD EPYC 9755).", "RPBE single point of a molecule in our DFT code, with a search for lower electronic states (25 atoms): 32 s on 16 vCPUs (AMD EPYC 9755).", "HSE06-D3(BJ) single point of a molecule in our DFT code, with a search for lower electronic states (25 atoms): 14 s on one H100.", "ωB97M-V single point of a molecule in our DFT code, with a search for lower electronic states (25 atoms): 25 s on one H100.", "r²SCAN+rVV10 single point of the bulk crystal in our DFT code, with a search for lower electronic states (6 atoms): 10 s on 16 vCPUs (AMD EPYC).", "rev-vdW-DF2 single point of the bulk crystal in our DFT code, with a search for lower electronic states (6 atoms): 7 s on 16 vCPUs (AMD EPYC).", "RPBE single point of the bulk crystal in our DFT code, with a search for lower electronic states (6 atoms): 5 s on 16 vCPUs (AMD EPYC).", "HSE06-D3(BJ) single point of the bulk crystal in our DFT code, with a search for lower electronic states (6 atoms): 12 s on one H200."]}